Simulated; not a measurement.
{"formula": "YNi2Ge2", "space_group": "I4/mmm", "property": "dilute substitutional solute", "of": {"solute": "Nb"}, "method": {"name": "r²SCAN supercell, relaxed in a fixed cell and corrected for its strain", "program": "dft", "known_error": "In pure non-magnetic metals, plain r²SCAN missed 22 measured heats of solution by 0.13 eV on average and up to 0.5, 32 changes of volume by 0.6 Å³ and up to 3.8, with transition metals' the worst, and 18 bindings with a vacancy by 0.07 eV and up to 0.2, and all three heats at saturation were 0.3 to 0.7 eV too high; no compound was checked."}, "notes": ["One atom of Nb took the place of one of Y or Ni or Ge in a supercell of 60 atoms that repeats every 9.9 Å, and the atoms were relaxed in the fixed cell. Each of three unlike sites was calculated."], "values": {"replaces": "Y", "heat_of_solution_from_its_element_eV": 0.13, "chemical_potential_of_the_replaced_atom_for_that_heat_from_its_element_eV": -2.53, "heat_of_solution_at_saturation_eV": 1.19, "change_of_volume_Å3_per_solute_atom": -10.7}, "structure": {"cell": {"a": 4.042, "c": 9.736}, "sites": [["Y", "2a", 0, 0, 0], ["Ni", "4d", 0, 0.5, 0.25], ["Ge", "4e", 0, 0, 0.3703]], "relaxed_in": "r²SCAN", "starting_structure": "a calculated one from the Materials Project"}, "ground_state": {"method": "r²SCAN", "program": "dft", "energy_above_hull_meV_per_atom": 0, "magnetic_order": "none"}, "notes_on_the_results": {"notes": ["Its heat of solution on Y is 0.13 eV, counted from bcc Nb (space group Im-3m). That is for the growth of the host that favours the solute most, with a chemical potential, counted from the element at 0 K, of −2.53 eV for Y, in equilibrium with solid NiGe from the Materials Project. The heat would be 0.68 eV on Ni and 1.70 eV on Ge, in the growth that favours each. So those differences needn't be site preferences. The Nb prefers the site of Y to that of Ni by 0.63 eV where the host is grown poorest in Y, the site of Y to that of Ni by 0.28 eV where it is poorest in Ni, and the site of Ni to that of Y by 0.12 eV where it is poorest in Ge. At saturation the heat on Y is 1.19 eV, with chemical potentials, counted from the elements at 0 K, of −1.06 eV for Nb and −2.53 eV for Y, in equilibrium with solid NiGe from the Materials Project and solid NbNiGe from the Materials Project. The higher the heat at saturation, the less dissolves.", "With the Nb on Y, relaxing moves the nearest atoms: 10 Ge by between 0.07 Å inwards and 0.07 Å outwards; 8 Ni by 0.04 Å inwards. The Nb stays on the site, and as nearest neighbours has 10 Ge at 3.05 to 3.67 Å and 8 Ni at 3.13 Å. By the cell's stress and the host's bulk modulus, each atom of Nb would shrink the crystal by 10.7 Å³, or 67% of a mean atom's volume. For the fixed cell's strain, 0.03 eV has been taken off its energy there. For a large misfit, larger cells changed the heats by up to 0.2 eV in our three tests, and may change them by more. The Nb has next to no moment.", "On Ni the Nb would change the volume by +11.3 Å³, and has 4 Ge at 2.51 Å and 4 Ni at 2.81 Å. On Ge it would change the volume by +6.9 Å³, ends 0.54 Å off the site, and has 4 Ni at 2.34 to 2.40 Å and 1 Ge at 2.65 Å.", "No site between the atoms was calculated. Each cell was relaxed again after the Nb had been pushed 0.3 Å off its place, so that no symmetry could hold it. That gained no more than 0.02 eV. A lower form may still have been missed. Zero-point motion and the entropy of vibrations are left out."]}, "run_times": {"this_property": ["Choice of a supercell: 2 s on 16 vCPUs (AMD EPYC).", "r²SCAN single point, 3 runs (5 atoms, 2,100 k-points): 44 to 49 s each on 4 vCPUs (AMD EPYC), summing to 2.4 min.", "r²SCAN single point, 6 runs (60 atoms): from 69 s (18 k-points, spin-polarised) to 6.2 min (175 k-points) on 16 vCPUs (AMD EPYC), summing to 19 min.", "r²SCAN relaxation in a fixed cell, 9 runs (60 atoms, 18 k-points): from 44 s (4 steps) to 1.9 min (8 steps) on 16 vCPUs (AMD EPYC), summing to 12 min.", "Together these used 8.4 vCPU-hours.", "Its runs, timed or not, include those on the perfect crystal, but not any shared ones behind its elements' energies and its competing phases."]}}